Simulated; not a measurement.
{"formula": "Cu3N", "space_group": "Pm-3m", "property": "relaxed structure and ground state", "method": {"name": "vdW-DF3-opt2", "program": "VASP 6.6.1", "in_general": "The crystal is relaxed with density functional theory in VASP, a plane-wave PAW code, using vdW-DF3-opt2, a nonlocal van der Waals functional, with spin. DFT starts from a learned potential's guess (PET-MAD or PET-OMat) where that lies near the starting structure, and from the starting structure too where the guess goes far. A few collinear magnetic orders are tried wherever a moment survives, and the relaxation keeps the starting symmetry unless such an order lowers it. All this is at 0 K, for perfectly ordered crystals, without zero-point energy, spin–orbit coupling or a Hubbard U. VASP gives the energies, forces and stresses, and our own optimiser moves the atoms and the cell, with the stress corrected for the finite cutoff."}, "structure": {"cell": {"a": 3.803}, "sites": [["Cu", "3c", 0, 0.5, 0.5], ["N", "1b", 0.5, 0.5, 0.5]], "relaxed_in": "vdW-DF3-opt2", "starting_structure": "a measured one from the Crystallography Open Database", "before_relaxation": {"space_group": "Pm-3m", "cell": {"a": 3.814}, "sites": [["Cu", "3c", 0, 0.5, 0.5], ["N", "1b", 0.5, 0.5, 0.5]]}}, "values": {"volume_Å3_per_atom": 13.75, "density_g_per_cm3": 6.18, "formation_energy_eV_per_atom": 0.239, "band_gap_eV": 0.22, "least_direct_gap_eV": 0.75, "magnetic_order": "none"}, "measured": ["Measured at an unlisted temperature: a = 3.814 Å (Zachwieja and Jacobs, Journal of the Less-Common Metals 161, 175, 1990; COD 1536894). The relaxed volume is 0.9% smaller."], "notes_on_the_results": {"notes": ["Relaxed Cu₃N: space group Pm-3m, 4 atoms in the primitive cell, 13.75 Å³ per atom, 6.18 g/cm³", "Neighbours: Cu has 2 N at 1.90 Å (180° apart) and 8 Cu at 2.69 Å. N has 6 Cu at 1.90 Å [NCu₆ octahedron].", "Formation energy: 0.239 eV per atom, from fcc Cu (space group Fm-3m) and N₂ molecules.", "Magnetism: no moments survive from a start with parallel spins.", "Band gap (vdW-DF3-opt2): 0.22 eV, indirect, from R to M. The least direct gap is 0.75 eV, at a point near k = (0.5, 0.5, 0.25). Here k is in the reciprocal axes of the conventional cell."]}, "run_times": {"this_calculation": ["VASP, vdW-DF3-opt2 single point, 2 runs (4 atoms): 18 s (500 k-points) and 21 s (5×5×5 k-mesh, spin-polarised, light settings) on 16 vCPUs (AMD EPYC).", "The learned potential PET-OMat, finite-difference Hessian to precondition DFT's relaxation (4 atoms): 8 s on 4 vCPUs (Intel Xeon).", "VASP, vdW-DF3-opt2 relaxation (4 atoms, 5×5×5 k-mesh, 3 steps): 48 s on 16 vCPUs (AMD EPYC).", "VASP, vdW-DF3-opt2 single point with band energies (4 atoms, 500 k-points, bands at 99 k-points): 27 s on 16 vCPUs (AMD EPYC).", "Together these used 31 vCPU-minutes."]}}